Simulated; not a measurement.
{"formula": "Cs2LiSbBr6", "space_group": "Fm-3m", "property": "spin–orbit splittings at the band edges", "method": {"name": "r²SCAN with spin–orbit coupling", "program": "dft", "known_error": "In our tests on 11 semiconductors with no atom heavier than tellurium, r²SCAN's split-off energies were typically 5% under the measured ones (in Carrier and Wei, arXiv:cond-mat/0403409), while its gaps are usually too narrow, and its spin splittings have had only one test against measurement (Sakano et al., arXiv:1205.3005)."}, "notes": ["The bands, and so the gap, were made self-consistent with spin–orbit coupling, with no atom moved.", "The crystal has an inversion, which with time reversal keeps every level twofold, so no band's spins are split.", "The remaining notes are on the crystal's structure and ground state.", "The gap of a halide in r²SCAN+rVV10 is typically 25 to 35% too narrow, by our tests."], "structure": {"cell": {"a": 10.984}, "sites": [["Cs", "8c", 0.25, 0.25, 0.25], ["Li", "4a", 0, 0, 0], ["Sb", "4b", 0.5, 0.5, 0.5], ["Br", "24e", 0.2463, 0, 0]], "relaxed_in": "r²SCAN+rVV10", "starting_structure": "a calculated one from the Materials Project"}, "values": {"r²SCAN_gap_without_the_coupling_eV": 2.62, "r²SCAN_gap_with_the_coupling_eV": 2.54, "valence_top_at": "X", "conduction_bottom_at": "L", "valence_spin_splitting_meV": 0, "valence_spin_splitting_coefficient_α_eV_Å": 0, "conduction_spin_splitting_meV": 0, "conduction_spin_splitting_coefficient_α_eV_Å": 0}, "ground_state": {"method": "r²SCAN+rVV10", "program": "dft", "energy_above_hull_meV_per_atom": 8, "magnetic_order": "none"}, "notes_on_the_results": {"notes": ["Without the coupling, neither edge is a threefold level that lies clear of the other bands, so no split-off energy is given."]}, "run_times": {"this_property": ["r²SCAN single point, 2 runs (10 atoms): 4 s (3×3×3 k-mesh) and 4 s (5×5×5 k-mesh) on 4 vCPUs (AMD EPYC).", "r²SCAN single point with band energies, 2 runs (10 atoms, 3×3×3 k-mesh): 3 s (bands at 6 k-points) and 5 s (bands at 22 k-points) on 4 vCPUs (AMD EPYC).", "r²SCAN+SOC single point with band energies (10 atoms, 3×3×3 k-mesh, with a search for the band edges over many further k-points): 5 s on 16 vCPUs (AMD EPYC).", "Together these used 2.4 vCPU-minutes."]}}